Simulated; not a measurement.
{"formula": "Sc2Te3", "space_group": "C2/m", "property": "lattice thermal conductivity", "of": {"temperature_K": 600}, "method": {"name": "the phonons' Boltzmann equation with three-phonon, four-phonon and isotope scattering, and wave-like tunnelling between branches, on forces from r²SCAN+rVV10", "program": "The DFT code, phono3py 4.13 and FourPhonon 1.3, with our own scripts for the force constants", "known_error": "In our test of r²SCAN near 300 K on 44 crystals that are bonded in three dimensions, it lay typically 13% above single crystals' measured values and 50% above polycrystals', and one in ten was off by a factor of 2."}, "notes": ["The conductivity is a mean over directions, for the perfect lattice as it is at 0 K, whether or not that survives to this temperature.", "The force constants were fitted to the forces in 142 randomly displaced supercells, without the long-range forces of Born charges, for which the crystal's gap in r²SCAN+rVV10 is too narrow.", "The strongest bonds set the cubic forces' share, which says little of a loosely held atom.", "The carriers' medians are weighted by the heat that each mode carries, and that of the free path needn't be the product of the other two. These medians follow whichever modes still carry the heat, so more scattering can raise them.", "Branches are counted from the lowest at each wavevector.", "The phonons' mesh has 810 wavevectors, and a listed mode's share of the heat is that of all its equivalent wavevectors together. The modes nearest Γ also stand for the longer waves that the mesh misses, so their shares, and those of the lowest frequencies, depend on the mesh.", "Tunnelling between branches is in the conductivity, and is left out of the shares of the heat and of the medians.", "An element's sites are numbered in the order in which the structure lists them.", "Wavevectors q are in the reciprocal axes of the conventional cell.", "The values leave out spin–orbit coupling.", "The remaining notes are on the crystal's structure and ground state.", "With spin–orbit coupling a gap in r²SCAN+rVV10 is usually too narrow, so it needn't be nearer the real one than the gap without."], "caution": "The crystal's structure or ground state is in some doubt; see the notes after the results.", "values": {"conductivity_W_per_m_K": 1.9, "conductivity_by_axis_W_per_m_K": {"a": 2.1, "b": 1.9, "c": 1.7}, "principal_conductivities_W_per_m_K": [1.6, 1.9, 2.1], "isotopically_pure_conductivity_W_per_m_K": 1.9, "conductivity_in_100_nm_grains_W_per_m_K": 1.4, "conductivity_by_axis_within_one_100_nm_grain_W_per_m_K": {"a": 1.6, "b": 1.4, "c": 1.2}, "frequency_below_which_heat_is_carried_in_100_nm_grains_cm-1": {"50%": 45, "90%": 119}, "percent_of_heat_by_the_lowest_three_branches_in_100_nm_grains": 72, "lattice_thermal_diffusivity_mm2_per_s": 1.4, "isochoric_heat_capacity_MJ_per_m3_K": 1.38, "heat_carriers": {"median_free_path_nm": 26, "median_speed_km_per_s": 1.9, "median_lifetime_ps": 12, "percent_of_heat_capacity_that_carries_half_the_heat": 1.2}, "frequency_below_which_heat_is_carried_cm-1": {"50%": 38, "90%": 102}, "percent_of_heat_by_frequency_cm-1": {"0 to 20": 14, "20 to 40": 39, "40 to 60": 25, "60 to 80": 8, "80 to 100": 4, "100 to 120": 3, "120 to 140": 2, "over 140": 5}, "percent_of_heat_by_branch": {"1": 32, "2": 22, "3": 25, "4": 2, "5": 1, "6": 2, "7 to 30": 16}, "modes_that_carry_the_most_heat": [{"branch": 3, "at": "q = (0, 0, 1/9)", "equivalent_wavevectors": 2, "frequency_cm-1": 20, "speed_km_per_s": 3.6, "lifetime_ps": 66, "percent_of_heat": 3.1}, {"branch": 3, "at": "q = (1/9, 0, 0)", "equivalent_wavevectors": 2, "frequency_cm-1": 21, "speed_km_per_s": 3.8, "lifetime_ps": 57, "percent_of_heat": 2.9}, {"branch": 2, "at": "q = (1/9, 0, −1/9)", "equivalent_wavevectors": 2, "frequency_cm-1": 14, "speed_km_per_s": 2.1, "lifetime_ps": 140, "percent_of_heat": 2.3}, {"branch": 1, "at": "q = (0, 1/5, 1/9)", "equivalent_wavevectors": 4, "frequency_cm-1": 16, "speed_km_per_s": 2.1, "lifetime_ps": 73, "percent_of_heat": 2.1}, {"branch": 3, "at": "q = (0, 1/5, 0)", "equivalent_wavevectors": 2, "frequency_cm-1": 21, "speed_km_per_s": 3.9, "lifetime_ps": 35, "percent_of_heat": 2.0}, {"branch": 1, "at": "q = (0, 1/5, 0)", "equivalent_wavevectors": 2, "frequency_cm-1": 11, "speed_km_per_s": 2.1, "lifetime_ps": 100, "percent_of_heat": 1.7}, {"branch": 1, "at": "q = (1/9, 0, −1/9)", "equivalent_wavevectors": 2, "frequency_cm-1": 13, "speed_km_per_s": 2.0, "lifetime_ps": 110, "percent_of_heat": 1.6}, {"branch": 3, "at": "q = (1/9, 1/5, −1/9)", "equivalent_wavevectors": 4, "frequency_cm-1": 31, "speed_km_per_s": 3.5, "lifetime_ps": 19, "percent_of_heat": 1.5}], "heat_capacity_weighted_anharmonic_linewidth_percent_of_frequency": 3.6, "cubic_forces_at_classical_thermal_displacements_percent_of_harmonic": 27, "four_phonon_percent_of_heat_carrying_phonons_scattering": 10, "tunnelling_percent_of_conductivity": 10}, "structure": {"cell": {"a": 7.126, "b": 12.337, "c": 7.16, "beta": 109.52}, "sites": [["Sc", "2a", 0, 0, 0], ["Sc", "2d", 0, 0.5, 0.5], ["Sc", "4g", 0, 0.3355, 0], ["Te", "4i", 0.2483, 0, 0.7453], ["Te", "8j", 0.2491, 0.3336, 0.7496]], "relaxed_in": "r²SCAN+rVV10", "starting_structure": "a calculated one from the Alexandria database"}, "ground_state": {"method": "r²SCAN+rVV10", "program": "dft", "energy_above_hull_meV_per_atom": 0, "magnetic_order": "none"}, "notes_on_the_results": {"notes": ["The direction of the lowest principal value lies 7° from the normal to a and b.", "The conductivity would be 10% higher without four-phonon scattering, and unchanged in the relaxation-time approximation.", "Our own correction for the longest sound waves, which phono3py's mesh samples poorly, gives 10% of the conductivity.", "The grains' walls are taken to scatter every phonon. The conductivity in grains includes 0.18 W/(m K) of tunnelling, which was calculated again with the walls' scattering added to the modes' widths. The values by axis within one grain include tunnelling.", "Tunnelling isn't calculated again for the mean values without four-phonon scattering and with one isotope of each element, but is held at 0.18 W/(m K).", "By the fitted force constants, the lowest optical mode at Γ is 69 cm⁻¹, with 84% of its kinetic energy on Te (57% on Te2 and 27% on Te1) and 16% on Sc; and the lowest mode of the waves that double the cell, at q = (0, 0, 1/2), is 41 cm⁻¹, moving the atoms mostly along a, with 84% of its kinetic energy on Te (68% on Te2 and 16% on Te1) and 16% on Sc (13% on Sc3). A mode can be low because its atoms are heavy, so these shares needn't show which atom is held most loosely.", "A separate calculation of its harmonic spectrum, by frozen waves, found no imaginary mode at its own wavevectors.", "The remaining notes are on the crystal's structure and ground state.", "In r²SCAN+rVV10, a gap as narrow as this crystal's is often half the real one, or less.", "Spin–orbit coupling takes the ground state's density of states at the Fermi level from 0.00 to 0.02 per eV per atom."]}, "run_times": {"this_property": ["Drawing of randomly displaced supercells: 1 s on 4 vCPUs (AMD EPYC).", "r²SCAN+rVV10 single point, 146 runs: from 9 s (30 atoms, 16 k-points) to 65 s (50 atoms, 36 k-points) on 16 vCPUs (AMD EPYC), summing to 71 min.", "phono3py and FourPhonon, phonon Boltzmann transport with three-phonon scattering and randomly sampled four-phonon processes, after a fit of force constants to given forces (10 atoms, 810 three-phonon q-points): 5.6 min on 16 vCPUs (AMD EPYC).", "Together these used 20 vCPU-hours."]}}